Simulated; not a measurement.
{"formula": "C12H6KN4O2S", "space_group": "P2_1/m", "property": "Bader charges", "method": {"name": "r²SCAN+rVV10, with Bader's analysis of the density", "program": "our DFT code", "known_error": "In our tests on over 100 crystals, our DFT code's and VASP's mean charges of an element differed by 0.01 e in the median, and by about 0.3 e at most, in perchlorates, where our DFT code's match a calculation with all the electrons."}, "notes": ["Sites are numbered by element in the order of the structure's list, and are given only where an element's atoms differ by 0.05 e or more.", "A Bader charge is not an oxidation state: in a salt it's usually smaller, and in an alloy it also counts how the atoms share the space.", "Our own script averages the atoms' charges, and gives any maximum of the density on a bond between two like atoms of a non-metal or metalloid to those atoms.", "The remaining notes are on the crystal's structure and ground state.", "r²SCAN+rVV10 can choose the wrong magnetic order, or give one to a crystal that really has none."], "caution": "The crystal's structure or ground state is in some doubt; see the notes after the results.", "structure": {"cell": {"a": 9.536, "b": 6.463, "c": 9.754, "beta": 108.87}, "sites": [["K", "2e", 0.1414, 0.25, 0.1311], ["C", "2e", 0.2419, 0.25, 0.53], ["C", "2e", 0.3177, 0.25, 0.6791], ["C", "2e", 0.458, 0.25, 0.4734], ["C", "2e", 0.4701, 0.25, 0.7252], ["C", "2e", 0.5114, 0.25, 0.1214], ["C", "2e", 0.5313, 0.25, 0.3625], ["C", "2e", 0.5439, 0.25, 0.6221], ["C", "2e", 0.6648, 0.25, 0.1506], ["C", "2e", 0.688, 0.25, 0.4029], ["C", "2e", 0.7018, 0.25, 0.6625], ["C", "2e", 0.7538, 0.25, 0.2936], ["C", "2e", 0.7738, 0.25, 0.5532], ["O", "4f", 0.0421, 0.0634, 0.8456], ["N", "2e", 0.309, 0.25, 0.4298], ["N", "2e", 0.4461, 0.25, 0.2229], ["N", "2e", 0.7954, 0.25, 0.7985], ["N", "2e", 0.9214, 0.25, 0.6052], ["H", "2e", 0.1217, 0.25, 0.492], ["H", "2e", 0.2558, 0.25, 0.7546], ["H", "2e", 0.4367, 0.25, 0.0101], ["H", "2e", 0.5358, 0.25, 0.8387], ["H", "2e", 0.7127, 0.25, 0.0638], ["H", "2e", 0.8734, 0.25, 0.3229], ["S", "2e", 0.9616, 0.25, 0.7813]], "relaxed_in": "r²SCAN+rVV10", "starting_structure": "a measured one from the Crystallography Open Database"}, "values": {"mean_charges_e": {"K": 0.88, "C": 0.28, "O": -1.4, "N": -1.35, "H": 0.08, "S": 3.5}, "charges_of_unlike_sites_e": {"C1": 0.57, "C2": -0.02, "C3": 0.55, "C4": -0.02, "C5": 0.56, "C6": 0.57, "C7": 0.0, "C8": -0.02, "C9": 0.01, "C10": 0.56, "C11": 0.0, "C12": 0.58, "N1": -1.3, "N2": -1.3, "N3": -1.39, "N4": -1.39, "H1": 0.1, "H2": 0.08, "H3": 0.04, "H4": 0.07, "H5": 0.09, "H6": 0.1}, "mean_basin_volumes_Å3": {"K": 20.5, "C": 9.2, "O": 18.9, "N": 16.5, "H": 6.9, "S": 4.8}}, "ground_state": {"method": "r²SCAN+rVV10", "program": "our DFT code", "energy_above_hull_meV_per_atom": 251, "magnetic_order": "ferromagnetic", "kind_of_order_is_decided_in_this_method": false}, "notes_on_the_results": {"notes": ["The remaining notes are on the crystal's structure and ground state.", "The magnetic order is undecided, since no order with opposed spins was tried.", "In r²SCAN+rVV10, a gap as narrow as this crystal's is often half the real one, or less."]}, "run_times": {"this_property": ["Our DFT code, r²SCAN+rVV10 single point with Bader charges (52 atoms, 72 k-points, spin-polarised): 64 s on 16 vCPUs (AMD EPYC)."]}}